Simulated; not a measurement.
{"formula": "AlTaO4", "space_group": "Pnc2", "property": "electric field gradients and quadrupole couplings", "method": {"name": "r²SCAN", "program": "dft", "known_error": "In our tests on 74 crystals, 83 quadrupole couplings of various elements lay typically 10% from the measured ones, and within 25% four times in five, though small ones can be far off."}, "notes": ["The gradients are for atoms at rest. Vzz is the tensor's principal value of largest size. A coupling is the size of eQVzz/h, for the isotope's tabulated quadrupole moment Q (Stone, IAEA, INDC(NDS)-0833, 2021). A site's number counts its element's sites in the structure's order.", "Spin–orbit coupling is left out, which can move the gradients at and beside Ta. In our tests it moved some heavy elements' by next to nothing, and Bi's in Bi₂Se₃ by over half.", "The remaining notes are on the crystal's structure and ground state.", "In a wide-gap oxide of Ti, V, Nb, Ta, Mo or W, the gap in r²SCAN is typically 0 to 15% below the measured edge of absorption, by our tests."], "caution": "Some of these results are doubtful; see the notes after them.", "values": {"sites": {"Al": {"Vzz_1e21_V_per_m2": -1.21, "asymmetry": 0.5, "Vzz_axis": "towards a neighbouring O", "isotope": "27Al", "quadrupole_coupling_size_MHz": 4.3, "highest_NQR_line_MHz": 1.24}, "Ta": {"Vzz_1e21_V_per_m2": 31.9, "asymmetry": 0.09, "isotope": "181Ta", "quadrupole_coupling_size_MHz": 2445, "highest_NQR_line_MHz": 524}, "O1": {"Vzz_1e21_V_per_m2": 3.99, "asymmetry": 0.97, "isotope": "17O", "quadrupole_coupling_size_MHz": 2.47, "highest_NQR_line_MHz": 0.657}, "O2": {"Vzz_1e21_V_per_m2": -3.57, "asymmetry": 0.28, "isotope": "17O", "quadrupole_coupling_size_MHz": 2.21, "highest_NQR_line_MHz": 0.654}}}, "structure": {"cell": {"a": 4.836, "b": 4.583, "c": 5.467}, "sites": [["Al", "2a", 0, 0, 0], ["Ta", "2b", 0.5, 0, 0.3481], ["O", "4c", 0.1715, 0.2343, 0.271], ["O", "4c", 0.3202, 0.7166, 0.5442]], "relaxed_in": "r²SCAN", "starting_structure": "a calculated one from the Alexandria database"}, "ground_state": {"method": "r²SCAN", "program": "dft", "energy_above_hull_meV_per_atom": 40, "magnetic_order": "none"}, "notes_on_the_results": {"notes": ["By Löwdin's projections, Al's p orbital along the axis of Vzz holds 0.43 electrons, and the two across it 0.42 each on average. These counts move charge from anions to cations, so they compare only between sites with like neighbours, and to about 0.03 electron. In our tests an imbalance of under 0.2 electron followed the gradient poorly.", "Where the asymmetry is near 1, Vzz's sign and axis say little.", "The remaining notes are on the crystal's structure and ground state.", "The crystal lies 40 meV per atom above another structure of this formula, a measured one (COD 9004254) in space group Pbcn."]}, "run_times": {"this_property": ["r²SCAN single point with electric field gradients (12 atoms, 300 k-points): 14 s on 4 vCPUs (AMD EPYC).", "r²SCAN single point (12 atoms, 300 k-points): 16 s on 4 vCPUs (AMD EPYC).", "Together these used 2.0 vCPU-minutes."]}}